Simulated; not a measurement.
{"material": "amorphous Al₀.₆Si₀.₄O₁.₇ on Si", "family": "amorphous insulators on silicon, germanium and other cubic channels", "design": {"channel": "Si", "host": "Al", "guest": "Si", "share": 0.4, "nitrogen": 0}, "what": "one periodic stack of amorphous Al₀.₆Si₀.₄O₁.₇ and Si(001), with two interfaces", "formula": "Al30O101Si108", "method": "A stack is periodic, with two abrupt interfaces on Si(001), and has no native oxide, interlayer, hydrogen or fixed charge. The insulator has just enough extra anions to take the electrons of the faces' cut bonds. The insulator was melted and quenched between the faces by the learned potential PET-MAD, with every mass set to 25 u, under restraints that keep the channel whole, its back bonds free of anions, the anions apart and the film unpolarised. Then r²SCAN relaxed it for up to about eight steps at one k-point, with the channel's inner planes held, and lined up the two sides by the potentials at their atoms. The insulator's edges are medians over 6 cells of the glass alone, which PET-MAD quenched and r²SCAN relaxed. They are from PBE0 with 1/ε∞ of exact exchange, in one snapshot of PET-MAD's zero-point and 300 K vibrations. The channel's edges are HSE06's at r²SCAN's lattice, with the valence edge raised as spin–orbit coupling raises r²SCAN's. The code is our DFT code, but for the channel's lattice and spin–orbit shift and the glass's ε∞, which are VASP's.", "check_against_measurements": {"summary": "This method failed its check, against internal photoemission from one group on 12 channels and photoemission from seven groups on silicon. Between channels, a change in the insulator's conduction edge over the channel's valence edge was 0.68 eV off (root mean square), where 0.5 was allowed and predicting no change gives 0.70. A change of insulator was 0.69 eV off for electrons, against 0.64, and 0.87 for holes, against 0.92. Without silica, both were about twice as far off as predicting no change. Against internal photoemission, the conduction edges of insulators other than silica lay 0.5 eV too low on silicon, on average, and 0.5 eV too high on germanium. Barriers for holes were 0.7 eV too high on average, and Al₂O₃'s and HfO₂'s on silicon 0.9 to 2.3 eV too high. Nine of the alloy channels weren't compared, SiGe among them. The channel's gap, which the barrier for electrons subtracts, is unchecked, as are the density, the permittivity and the bonds.", "properties": {}}, "caveats": ["The potential feels no long-range field, and it sets where the ions near the interface end up, and so the interface's dipole. Melting eight pairs again in r²SCAN moved their mean barriers by up to 0.7 eV, and the standard errors leave that out.", "A stack has a gap if r²SCAN gives it over 0.3 eV at its one k-point. The others are averaged in, and the mean is unsound if they are the majority.", "By our own rule, a cell is partly crystallised if its cations' strongest Bragg peak is over half a perfect crystal's. Glassy ones have 0.15 to 0.4 of it, and some lie between.", "The hybrid's gaps of these glasses can miss those of real films by about 2 eV either way. Silica's is 9.9 eV against a measured 8.9 (Afanas'ev and Stesmans, 2000)."], "why_null": "On silicon, melts by this potential put the conduction edges of Al₂O₃, AlN and ZrO₂ 0.9 to 1.7 eV below those from internal photoemission, so such melts' barriers are left null where the cations are mostly Al or mostly Zr.", "against_photoemission": "This very pair wasn't compared. In the check's Al₂O₃ on Si, the insulator's conduction edge over the channel's valence edge is 1.37 eV below the median of 4 series of measurements (whose values span 0.6 eV), and the barrier for holes is 1.87 eV above the median of 6 series of measurements (whose values span 1.0 eV). This design may miss by another amount.", "this_stack": {"electron_barrier_ev": null, "hole_barrier_ev": null, "r2scan_gap_at_one_k_point_ev": 1.061}, "mean_of_all_stacks": {"electron_barrier_ev": null, "hole_barrier_ev": null, "percent_with_a_gap": 90.0}, "partly_crystallised": false, "strongest_bragg_peak_of_the_cations": 0.201, "mean_atom_of_the_channel_faces": {"bonds_to_insulator_anions": 2.0, "bonds_to_insulator_cations": 0.0, "bonds_along_the_face": 0.0, "share_with_under_four_bonds": 0.0}, "largest_force_left_ev_angstrom": 0.819, "quench_ps": 13.8, "structure_from_learned_potential": {"lattice_angstrom": [[10.88, 0.0, 0.0], [0.0, 10.88, 0.0], [0.0, 0.0, 32.514]], "sites_fractional": [["Si", 0.0197, 0.0304, 0.4189], ["Si", 0.2307, 0.2355, 0.4244], ["Si", 0.97, 0.471, 0.417], ["Si", 0.2748, 0.7715, 0.4229], ["Si", 0.4807, 0.9831, 0.4204], ["Si", 0.7529, 0.2714, 0.4106], ["Si", 0.5132, 0.5201, 0.412], ["Si", 0.7296, 0.7142, 0.4214], ["Si", 0.1288, 0.3756, 0.3794], ["Si", 0.3738, 0.1288, 0.3802], ["Si", 0.1257, 0.877, 0.3806], ["Si", 0.3735, 0.6362, 0.3753], ["Si", 0.6195, 0.3824, 0.3699], ["Si", 0.8729, 0.1245, 0.3756], ["Si", 0.6276, 0.8714, 0.3806], ["Si", 0.873, 0.6225, 0.3766], ["Si", 0.0021, 0.252, 0.3352], ["Si", 0.2502, 0.0009, 0.3366], ["Si", 0.0012, 0.7522, 0.337], ["Si", 0.2503, 0.5016, 0.3361], ["Si", 0.4944, 0.2475, 0.3344], ["Si", 0.7487, 0.9955, 0.3359], ["Si", 0.503, 0.7557, 0.3346], ["Si", 0.753, 0.5029, 0.3322], ["Si", 0.125, 0.125, 0.2928], ["Si", 0.375, 0.375, 0.2928], ["Si", 0.125, 0.625, 0.2928], ["Si", 0.375, 0.875, 0.2928], ["Si", 0.625, 0.125, 0.2928], ["Si", 0.875, 0.375, 0.2928], ["Si", 0.625, 0.625, 0.2928], ["Si", 0.875, 0.875, 0.2928], ["Si", 0.0, 0.0, 0.251], ["Si", 0.25, 0.25, 0.251], ["Si", 0.0, 0.5, 0.251], ["Si", 0.25, 0.75, 0.251], ["Si", 0.5, 0.0, 0.251], ["Si", 0.75, 0.25, 0.251], ["Si", 0.5, 0.5, 0.251], ["Si", 0.75, 0.75, 0.251], ["Si", 0.125, 0.375, 0.2091], ["Si", 0.375, 0.125, 0.2091], ["Si", 0.125, 0.875, 0.2091], ["Si", 0.375, 0.625, 0.2091], ["Si", 0.625, 0.375, 0.2091], ["Si", 0.875, 0.125, 0.2091], ["Si", 0.625, 0.875, 0.2091], ["Si", 0.875, 0.625, 0.2091], ["Si", 0.0, 0.25, 0.1673], ["Si", 0.25, 0.0, 0.1673], ["Si", 0.0, 0.75, 0.1673], ["Si", 0.25, 0.5, 0.1673], ["Si", 0.5, 0.25, 0.1673], ["Si", 0.75, 0.0, 0.1673], ["Si", 0.5, 0.75, 0.1673], ["Si", 0.75, 0.5, 0.1673], ["Si", 0.125, 0.125, 0.1255], ["Si", 0.375, 0.375, 0.1255], ["Si", 0.125, 0.625, 0.1255], ["Si", 0.375, 0.875, 0.1255], ["Si", 0.625, 0.125, 0.1255], ["Si", 0.875, 0.375, 0.1255], ["Si", 0.625, 0.625, 0.1255], ["Si", 0.875, 0.875, 0.1255], ["Si", 0.999, 0.0017, 0.0849], ["Si", 0.2502, 0.2479, 0.085], ["Si", 0.0032, 0.4944, 0.0822], ["Si", 0.2577, 0.7448, 0.0832], ["Si", 0.5045, 0.9978, 0.0824], ["Si", 0.7536, 0.2495, 0.0816], ["Si", 0.4991, 0.5029, 0.0839], ["Si", 0.752, 0.7498, 0.0828], ["Si", 0.1284, 0.3642, 0.0406], ["Si", 0.374, 0.124, 0.0438], ["Si", 0.132, 0.8771, 0.0469], ["Si", 0.3773, 0.6195, 0.0375], ["Si", 0.6262, 0.384, 0.0423], ["Si", 0.878, 0.119, 0.0399], ["Si", 0.6372, 0.8818, 0.0385], ["Si", 0.8792, 0.6223, 0.0415], ["Si", 0.0255, 0.2193, 0.9962], ["Si", 0.2323, 0.0134, 0.0025], ["Si", 0.0065, 0.7598, 0.0055], ["Si", 0.2759, 0.4594, 0.998], ["Si", 0.4876, 0.264, 0.0052], ["Si", 0.798, 0.9624, 0.9902], ["Si", 0.5255, 0.737, 0.0003], ["Si", 0.7303, 0.5276, 0.9986], ["O", 0.7598, 0.7387, 0.6429], ["O", 0.0739, 0.2926, 0.8665], ["O", 0.8872, 0.118, 0.7293], ["O", 0.4214, 0.4419, 0.4402], ["Al", 0.1444, 0.7481, 0.5956], ["Al", 0.567, 0.9802, 0.8636], ["Al", 0.6116, 0.0394, 0.5071], ["O", 0.4588, 0.7891, 0.6781], ["O", 0.0927, 0.2134, 0.6933], ["O", 0.8384, 0.3664, 0.882], ["O", 0.1149, 0.0693, 0.836], ["Al", 0.5845, 0.1612, 0.5776], ["O", 0.8892, 0.3348, 0.6926], ["Al", 0.9667, 0.0127, 0.8454], ["O", 0.7382, 0.9543, 0.5109], ["O", 0.5435, 0.3867, 0.5075], ["O", 0.1316, 0.1144, 0.986], ["O", 0.9009, 0.9916, 0.7987], ["Si", 0.291, 0.6814, 0.5154], ["O", 0.3555, 0.8241, 0.8809], ["O", 0.3729, 0.5553, 0.685], ["O", 0.9867, 0.2783, 0.9529], ["Si", 0.8993, 0.9818, 0.7502], ["O", 0.2555, 0.6937, 0.6323], ["Si", 0.0363, 0.9811, 0.5543], ["O", 0.2927, 0.3019, 0.5483], ["O", 0.8317, 0.0699, 0.9553], ["Si", 0.7326, 0.8085, 0.5976], ["O", 0.1953, 0.6544, 0.8965], ["O", 0.2353, 0.999, 0.6587], ["O", 0.3187, 0.4402, 0.6164], ["O", 0.8086, 0.7572, 0.461], ["O", 0.9338, 0.0771, 0.5702], ["O", 0.6419, 0.6493, 0.9791], ["O", 0.3516, 0.9102, 0.6042], ["Al", 0.2278, 0.1523, 0.6728], ["O", 0.5216, 0.0364, 0.4643], ["O", 0.6202, 0.6125, 0.4326], ["O", 0.3858, 0.4015, 0.749], ["O", 0.3209, 0.639, 0.7645], ["O", 0.1689, 0.2856, 0.7927], ["O", 0.2893, 0.9374, 0.9647], ["Al", 0.5593, 0.1485, 0.9225], ["Si", 0.835, 0.0812, 0.6082], ["Al", 0.6491, 0.7551, 0.9278], ["O", 0.7179, 0.1671, 0.6061], ["O", 0.9548, 0.981, 0.4597], ["Al", 0.4855, 0.2701, 0.7302], ["O", 0.5495, 0.5637, 0.7682], ["Si", 0.0671, 0.4065, 0.7888], ["Al", 0.9365, 0.6934, 0.5514], ["O", 0.1573, 0.0759, 0.544], ["O", 0.1367, 0.5267, 0.8063], ["Si", 0.3379, 0.305, 0.5951], ["O", 0.5804, 0.7929, 0.6036], ["O", 0.7803, 0.898, 0.7383], ["O", 0.773, 0.4658, 0.9568], ["Al", 0.2346, 0.0279, 0.6011], ["Al", 0.5002, 0.5073, 0.7147], ["Al", 0.466, 0.8659, 0.5688], ["O", 0.7222, 0.7256, 0.8035], ["Al", 0.0109, 0.4499, 0.6912], ["Si", 0.6948, 0.5785, 0.786], ["O", 0.1999, 0.7546, 0.8237], ["O", 0.6421, 0.9818, 0.8096], ["O", 0.3759, 0.8798, 0.4296], ["O", 0.681, 0.0738, 0.8916], ["Al", 0.3174, 0.8492, 0.6567], ["O", 0.4577, 0.3706, 0.8225], ["O", 0.7338, 0.8894, 0.9419], ["Si", 0.1154, 0.5965, 0.9332], ["Al", 0.8579, 0.8874, 0.4873], ["O", 0.2508, 0.8195, 0.71], ["O", 0.1236, 0.1316, 0.4351], ["O", 0.2437, 0.7224, 0.469], ["O", 0.2664, 0.2793, 0.4732], ["O", 0.784, 0.9413, 0.6086], ["Si", 0.6688, 0.3146, 0.499], ["O", 0.33, 0.22, 0.7091], ["O", 0.7985, 0.3828, 0.5082], ["O", 0.9749, 0.8607, 0.5302], ["O", 0.9152, 0.1183, 0.6487], ["O", 0.0293, 0.771, 0.6775], ["O", 0.3775, 0.6025, 0.8431], ["O", 0.7825, 0.7347, 0.5597], ["Si", 0.9435, 0.4291, 0.5086], ["Si", 0.4413, 0.262, 0.8546], ["Si", 0.1639, 0.2063, 0.8414], ["O", 0.5656, 0.1798, 0.9735], ["Si", 0.098, 0.8098, 0.7185], ["O", 0.5183, 0.8192, 0.7567], ["O", 0.3863, 0.3624, 0.9855], ["Al", 0.3895, 0.4093, 0.4918], ["O", 0.0357, 0.9346, 0.7346], ["Si", 0.6173, 0.1323, 0.7997], ["O", 0.1122, 0.9144, 0.5932], ["O", 0.9922, 0.5401, 0.9149], ["Si", 0.2883, 0.7065, 0.8625], ["O", 0.2505, 0.1935, 0.6188], ["O", 0.724, 0.2252, 0.8111], ["O", 0.1353, 0.4994, 0.6625], ["O", 0.0335, 0.3139, 0.5189], ["O", 0.47, 0.018, 0.9072], ["Al", 0.7583, 0.7694, 0.8574], ["O", 0.3009, 0.2164, 0.8579], ["O", 0.7125, 0.4935, 0.8251], ["O", 0.4009, 0.7718, 0.5325], ["O", 0.0827, 0.7018, 0.9671], ["O", 0.1004, 0.4182, 0.7379], ["Al", 0.917, 0.6901, 0.652], ["O", 0.4964, 0.7868, 0.9515], ["Al", 0.8373, 0.5106, 0.9109], ["O", 0.1726, 0.7029, 0.5463], ["O", 0.474, 0.2522, 0.6001], ["O", 0.553, 0.1522, 0.7558], ["O", 0.9126, 0.1064, 0.8863], ["Al", 0.1718, 0.238, 0.5188], ["O", 0.2084, 0.5002, 0.9557], ["Si", 0.1848, 0.6576, 0.7871], ["O", 0.6163, 0.8267, 0.8756], ["O", 0.5069, 0.1323, 0.8351], ["O", 0.911, 0.8642, 0.9895], ["Al", 0.748, 0.4768, 0.6998], ["O", 0.3271, 0.5393, 0.5144], ["O", 0.9914, 0.6989, 0.6034], ["Al", 0.7974, 0.3574, 0.829], ["O", 0.7788, 0.5392, 0.7481], ["O", 0.9503, 0.5425, 0.5398], ["Al", 0.5951, 0.7227, 0.6571], ["Al", 0.9552, 0.2625, 0.9014], ["O", 0.5955, 0.3728, 0.7084], ["O", 0.9313, 0.3756, 0.7988], ["O", 0.5079, 0.2787, 0.8975], ["Al", 0.421, 0.5139, 0.8009], ["O", 0.6455, 0.1903, 0.5277], ["O", 0.7579, 0.6553, 0.8973], ["Si", 0.9417, 0.1922, 0.691], ["Si", 0.8062, 0.0061, 0.91], ["Al", 0.24, 0.3222, 0.7415], ["O", 0.8612, 0.8972, 0.8732], ["O", 0.5305, 0.0121, 0.5564], ["Al", 0.3886, 0.8929, 0.9272], ["O", 0.6829, 0.2472, 0.4542], ["O", 0.8658, 0.3645, 0.4194], ["O", 0.0862, 0.702, 0.753], ["O", 0.8872, 0.5492, 0.676], ["Si", 0.2706, 0.5438, 0.6493], ["Al", 0.3939, 0.7596, 0.7324], ["O", 0.6197, 0.5856, 0.6843], ["O", 0.9936, 0.4936, 0.4657], ["Al", 0.6619, 0.8596, 0.7726]]}, "structure_after_r2scan": {"lattice_angstrom": [[10.88, 0.0, 0.0], [0.0, 10.88, 0.0], [0.0, 0.0, 32.514]], "sites_fractional": [["Si", 0.02, 0.0283, 0.4209], ["Si", 0.2298, 0.2318, 0.4246], ["Si", 0.9671, 0.4676, 0.4164], ["Si", 0.2754, 0.7679, 0.4214], ["Si", 0.4773, 0.98, 0.4202], ["Si", 0.7539, 0.2661, 0.4099], ["Si", 0.5133, 0.5188, 0.4091], ["Si", 0.7262, 0.7095, 0.4193], ["Si", 0.1287, 0.3743, 0.3802], ["Si", 0.3727, 0.1267, 0.3804], ["Si", 0.1243, 0.8753, 0.3817], ["Si", 0.3732, 0.6358, 0.3738], ["Si", 0.621, 0.3779, 0.3697], ["Si", 0.8751, 0.1207, 0.3762], ["Si", 0.6264, 0.8711, 0.3809], ["Si", 0.8722, 0.6198, 0.376], ["Si", 0.0019, 0.2507, 0.3354], ["Si", 0.2484, 0.9994, 0.3367], ["Si", 0.0006, 0.7515, 0.3367], ["Si", 0.2495, 0.5001, 0.3357], ["Si", 0.4934, 0.2457, 0.3342], ["Si", 0.7487, 0.9946, 0.3359], ["Si", 0.5032, 0.7563, 0.3339], ["Si", 0.7522, 0.5006, 0.3317], ["Si", 0.125, 0.125, 0.2928], ["Si", 0.375, 0.375, 0.2928], ["Si", 0.125, 0.625, 0.2928], ["Si", 0.375, 0.875, 0.2928], ["Si", 0.625, 0.125, 0.2928], ["Si", 0.875, 0.375, 0.2928], ["Si", 0.625, 0.625, 0.2928], ["Si", 0.875, 0.875, 0.2928], ["Si", 0.0, 0.0, 0.251], ["Si", 0.25, 0.25, 0.251], ["Si", 0.0, 0.5, 0.251], ["Si", 0.25, 0.75, 0.251], ["Si", 0.5, 0.0, 0.251], ["Si", 0.75, 0.25, 0.251], ["Si", 0.5, 0.5, 0.251], ["Si", 0.75, 0.75, 0.251], ["Si", 0.125, 0.375, 0.2091], ["Si", 0.375, 0.125, 0.2091], ["Si", 0.125, 0.875, 0.2091], ["Si", 0.375, 0.625, 0.2091], ["Si", 0.625, 0.375, 0.2091], ["Si", 0.875, 0.125, 0.2091], ["Si", 0.625, 0.875, 0.2091], ["Si", 0.875, 0.625, 0.2091], ["Si", 0.0, 0.25, 0.1673], ["Si", 0.25, 0.0, 0.1673], ["Si", 0.0, 0.75, 0.1673], ["Si", 0.25, 0.5, 0.1673], ["Si", 0.5, 0.25, 0.1673], ["Si", 0.75, 0.0, 0.1673], ["Si", 0.5, 0.75, 0.1673], ["Si", 0.75, 0.5, 0.1673], ["Si", 0.125, 0.125, 0.1255], ["Si", 0.375, 0.375, 0.1255], ["Si", 0.125, 0.625, 0.1255], ["Si", 0.375, 0.875, 0.1255], ["Si", 0.625, 0.125, 0.1255], ["Si", 0.875, 0.375, 0.1255], ["Si", 0.625, 0.625, 0.1255], ["Si", 0.875, 0.875, 0.1255], ["Si", 0.0006, 0.0011, 0.0859], ["Si", 0.2469, 0.2498, 0.0852], ["Si", 0.9982, 0.499, 0.0821], ["Si", 0.2539, 0.7475, 0.0832], ["Si", 0.4999, 0.0013, 0.0829], ["Si", 0.7475, 0.2562, 0.0826], ["Si", 0.4966, 0.5043, 0.0835], ["Si", 0.7482, 0.7515, 0.083], ["Si", 0.1218, 0.3669, 0.0414], ["Si", 0.369, 0.1259, 0.0435], ["Si", 0.1259, 0.8748, 0.0455], ["Si", 0.3732, 0.6235, 0.0374], ["Si", 0.6178, 0.3829, 0.0407], ["Si", 0.8846, 0.1339, 0.0445], ["Si", 0.6291, 0.8832, 0.0392], ["Si", 0.8714, 0.6256, 0.0403], ["Si", 0.025, 0.2209, 0.9966], ["Si", 0.2278, 0.0137, 0.0033], ["Si", 0.9876, 0.7712, 0.0038], ["Si", 0.264, 0.4673, 0.0004], ["Si", 0.4721, 0.2696, 0.0031], ["Si", 0.792, 0.989, 0.0043], ["Si", 0.521, 0.7386, 0.999], ["Si", 0.7227, 0.5266, 0.9985], ["O", 0.7381, 0.7206, 0.6431], ["O", 0.0448, 0.2578, 0.8631], ["O", 0.872, 0.0812, 0.7182], ["O", 0.4192, 0.4392, 0.4365], ["Al", 0.1246, 0.7272, 0.5915], ["Al", 0.5514, 0.9639, 0.8621], ["Al", 0.6056, 0.0323, 0.5065], ["O", 0.4348, 0.7808, 0.6748], ["O", 0.0971, 0.1779, 0.6975], ["O", 0.8219, 0.3486, 0.8818], ["O", 0.0877, 0.0332, 0.8364], ["Al", 0.5799, 0.1516, 0.5776], ["O", 0.8965, 0.3018, 0.686], ["Al", 0.9337, 0.986, 0.8435], ["O", 0.7297, 0.9433, 0.5091], ["O", 0.5391, 0.3733, 0.5046], ["O", 0.1291, 0.1154, 0.9861], ["O", 0.8769, 0.0185, 0.795], ["Si", 0.2902, 0.6707, 0.513], ["O", 0.3258, 0.8233, 0.8806], ["O", 0.3424, 0.5657, 0.6899], ["O", 0.9713, 0.2622, 0.9524], ["Si", 0.8764, 0.9648, 0.7499], ["O", 0.2317, 0.6753, 0.6306], ["Si", 0.0235, 0.9621, 0.5497], ["O", 0.2671, 0.2891, 0.5544], ["O", 0.7699, 0.0728, 0.9623], ["Si", 0.7174, 0.7963, 0.5984], ["O", 0.1805, 0.6432, 0.8979], ["O", 0.2026, 0.9639, 0.6552], ["O", 0.3083, 0.4161, 0.6257], ["O", 0.8058, 0.7491, 0.4594], ["O", 0.9173, 0.0569, 0.5636], ["O", 0.6355, 0.6484, 0.978], ["O", 0.3353, 0.8947, 0.6015], ["Al", 0.2233, 0.1095, 0.6728], ["O", 0.5139, 0.0363, 0.4644], ["O", 0.6175, 0.6089, 0.432], ["O", 0.3569, 0.3636, 0.734], ["O", 0.2981, 0.6095, 0.7676], ["O", 0.1413, 0.2484, 0.7893], ["O", 0.2848, 0.9371, 0.9656], ["Al", 0.5291, 0.1493, 0.9175], ["Si", 0.8335, 0.0626, 0.6052], ["Al", 0.6397, 0.7442, 0.9245], ["O", 0.7138, 0.1465, 0.6068], ["O", 0.9561, 0.9796, 0.4628], ["Al", 0.469, 0.2413, 0.7233], ["O", 0.5201, 0.5339, 0.767], ["Si", 0.0489, 0.3762, 0.7868], ["Al", 0.9098, 0.6804, 0.5494], ["O", 0.1457, 0.0598, 0.543], ["O", 0.1187, 0.4935, 0.8068], ["Si", 0.3259, 0.286, 0.5988], ["O", 0.5654, 0.79, 0.6038], ["O", 0.7572, 0.8779, 0.7417], ["O", 0.7631, 0.459, 0.9572], ["Al", 0.2153, 0.0071, 0.5978], ["Al", 0.4664, 0.4801, 0.7138], ["Al", 0.4547, 0.8591, 0.567], ["O", 0.6868, 0.7002, 0.8009], ["Al", 0.9875, 0.4323, 0.6908], ["Si", 0.6658, 0.5553, 0.784], ["O", 0.1735, 0.7281, 0.8239], ["O", 0.613, 0.9652, 0.8075], ["O", 0.375, 0.8754, 0.4313], ["O", 0.6576, 0.0682, 0.8902], ["Al", 0.2929, 0.8267, 0.6536], ["O", 0.3988, 0.3608, 0.8161], ["O", 0.7406, 0.8676, 0.9311], ["Si", 0.0913, 0.5973, 0.9339], ["Al", 0.8504, 0.8807, 0.4845], ["O", 0.2236, 0.7912, 0.7091], ["O", 0.1231, 0.13, 0.4386], ["O", 0.2429, 0.7112, 0.4668], ["O", 0.2683, 0.2763, 0.4743], ["O", 0.7842, 0.9219, 0.6101], ["Si", 0.6656, 0.3023, 0.4974], ["O", 0.3243, 0.1618, 0.7099], ["O", 0.7923, 0.3741, 0.5071], ["O", 0.9601, 0.8384, 0.5277], ["O", 0.9338, 0.0997, 0.6408], ["O", 0.9994, 0.743, 0.6795], ["O", 0.3696, 0.6041, 0.8468], ["O", 0.7588, 0.7201, 0.5599], ["Si", 0.9369, 0.4212, 0.5065], ["Si", 0.4061, 0.2484, 0.8477], ["Si", 0.136, 0.1705, 0.8384], ["O", 0.5367, 0.1894, 0.9675], ["Si", 0.0727, 0.7797, 0.7199], ["O", 0.4907, 0.7862, 0.7524], ["O", 0.3701, 0.3695, 0.9847], ["Al", 0.3903, 0.4052, 0.4869], ["O", 0.0111, 0.9001, 0.7397], ["Si", 0.5988, 0.1171, 0.7965], ["O", 0.0939, 0.8935, 0.5891], ["O", 0.9758, 0.5302, 0.9139], ["Si", 0.2672, 0.7, 0.8635], ["O", 0.2494, 0.1644, 0.6211], ["O", 0.7021, 0.2084, 0.8119], ["O", 0.1111, 0.4887, 0.663], ["O", 0.0261, 0.3053, 0.5164], ["O", 0.4492, 0.0122, 0.9029], ["Al", 0.7383, 0.7478, 0.8533], ["O", 0.2729, 0.1867, 0.8546], ["O", 0.6884, 0.4695, 0.8225], ["O", 0.3992, 0.7625, 0.5299], ["O", 0.0474, 0.7143, 0.9618], ["O", 0.0802, 0.3907, 0.7363], ["Al", 0.8949, 0.6659, 0.6502], ["O", 0.4899, 0.7872, 0.95], ["Al", 0.8216, 0.4968, 0.9098], ["O", 0.173, 0.688, 0.5442], ["O", 0.4669, 0.2423, 0.6], ["O", 0.5539, 0.1369, 0.7502], ["O", 0.8902, 0.0734, 0.8918], ["Al", 0.165, 0.2311, 0.5176], ["O", 0.181, 0.5109, 0.9615], ["Si", 0.16, 0.6272, 0.7885], ["O", 0.5954, 0.81, 0.8721], ["O", 0.4796, 0.1261, 0.8277], ["O", 0.8963, 0.8858, 0.9925], ["Al", 0.7087, 0.4721, 0.6965], ["O", 0.3297, 0.5289, 0.5131], ["O", 0.9711, 0.6824, 0.6016], ["Al", 0.7796, 0.3385, 0.8285], ["O", 0.7483, 0.5234, 0.7449], ["O", 0.9387, 0.5313, 0.5393], ["Al", 0.571, 0.7142, 0.6562], ["Al", 0.9347, 0.2394, 0.9017], ["O", 0.5754, 0.3568, 0.7033], ["O", 0.9101, 0.3581, 0.7968], ["O", 0.4782, 0.2737, 0.8892], ["Al", 0.3963, 0.516, 0.8043], ["O", 0.6431, 0.1817, 0.5281], ["O", 0.7351, 0.6335, 0.8936], ["Si", 0.9449, 0.1631, 0.6861], ["Si", 0.7714, 0.0065, 0.9176], ["Al", 0.2113, 0.2747, 0.7353], ["O", 0.8502, 0.8577, 0.8574], ["O", 0.5234, 0.0046, 0.5561], ["Al", 0.3738, 0.8882, 0.9262], ["O", 0.6844, 0.2328, 0.4534], ["O", 0.8635, 0.3607, 0.4213], ["O", 0.0647, 0.6672, 0.753], ["O", 0.8567, 0.5231, 0.6737], ["Si", 0.2476, 0.5317, 0.652], ["Al", 0.3666, 0.7226, 0.727], ["O", 0.5827, 0.5729, 0.6818], ["O", 0.9897, 0.4923, 0.4654], ["Al", 0.6292, 0.8367, 0.7712]]}, "definitions": "The barrier for holes is the channel's valence edge less the insulator's, and that for electrons is the insulator's conduction edge less the channel's. By our own rule, the glass's valence edge passes over one filled level for every 20 anions, which in oxides usually puts it 0.2 to 0.7 eV under the highest, and with nitrogen can put it further. Its conduction edge passes over up to as many empty levels that are spread over fewer than ten atoms.", "run_times": ["r²SCAN and HSE06 on the channel's crystal in our DFT code (8 atoms): 26 s on 16 vCPUs (Intel Xeon).", "melt, quench and vibrations of the glass with PET-MAD, 6 runs (116 atoms): 2,317 to 2,415 s each on 4 vCPUs (AMD EPYC).", "r²SCAN relaxation of the glass in our DFT code, 6 runs (116 atoms): 118 to 211 s each on 16 vCPUs (AMD EPYC, Intel Xeon).", "levels of the glass in our DFT code, once with HSE06 and twice with dielectric-dependent PBE0, 6 runs (116 atoms): 167 to 314 s each on 16 vCPUs (AMD EPYC, Intel Xeon).", "melt and quench of the insulator on the channel with PET-MAD, 10 runs (239 atoms): 591 to 939 s each on 16 vCPUs (Intel Xeon).", "r²SCAN relaxation of the stack in our DFT code, 10 runs (239 atoms): 81 to 166 s each on 16 vCPUs (AMD EPYC)."]}